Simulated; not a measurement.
{"material": "Pb(111) on BeO(10−10) (wurtzite structure)", "family": "metal films on oxides and halides", "design": {"metal": "Pb(111)", "substrate": "BeO(10-10)"}, "interface": "Pb(111) on BeO(10−10) (wurtzite structure)", "metal_structure": "fcc", "model": "A clean film on a clean face, at 0 K. It is strained to a common cell with at least six of its atoms to a layer, and never to a smaller one or a multiple of that, even where the two lattices match, so it usually meets the face at many different sites. The work of adhesion is the work to part them, or twice the metal's surface energy if that is less. The contact angle follows from it by the Young–Dupré equation.", "method": "r²SCAN+rVV10 with PAW, in the DFT code. The learned potential PET-MAD searched for the face's reconstruction and the film's placing, and DFT relaxed the lowest that it found, with the ceramic's lower half held and the film's outer layers rigid. There is no dipole correction. Each material's crystal, the ceramic's surface energy and the metal's were calculated once beforehand, and aren't among this design's timed runs. The crystals are from the DFT code, and a surface energy whose method isn't given above is from the DFT code.", "check_against_measurements": {"summary": "The work of adhesion was compared with published wetting, mostly read at second hand (Harding 1970, Ogino 1973, Li 1992, Gladkikh 2015, and others). Nearly all is of liquid drops, whose works were divided by 0.78, the median ratio of the liquids' measured tensions to the calculated surface energies. On 46 pairs, changes were 0.73 J/m² off, against 0.84 for predicting none, but changes of substrate alone were no better than predicting none, and Fe, Co and Ni on silica came out about 1 J/m² too low. So the least change is supported only for a change of metal. A single contact angle, fitted to all pairs, does better, at 0.60. Pairs that reacted in the laboratory were left out, though some are allowed here, such as Ti on MgO. The angle was not scored, and the height and the barrier are unchecked. Three pairs that were found later, on Y₂O₃ and BaTiO₃, were missed by 0.4 to 0.6 J/m², and leave those figures nearly as they are. Only 16 of the listed crystals were compared, so the rest are unchecked, as are films of Sb, Bi and compounds.", "properties": {"work of adhesion": {"bar": "missed, with an error in a change of 0.73 J/m² where at most 0.45 was allowed, and 73% of signs right where 80% were needed", "least_change_taken_as_resolved": "0.8 J/m²"}}, "failed": {"a work of adhesion's change between two substrates": "an error in a change of 0.68 J/m², against a bar of 0.45 and 0.60 for predicting no change"}}, "known_limit": "The work to part is the strained film's, while the metal's surface energy is the unstrained one. The contact angle, the cap on the work of adhesion and any interface energy therefore mix the two, and may be biased where the strain changes the film's area by over 5%, as it does in this cell. The size of that bias wasn't calculated.", "work_of_adhesion_J_per_m2": 0.39, "work_to_part_J_per_m2": 0.39, "work_to_part_before_sides_relax_J_per_m2": 0.4, "work_to_part_by_PET_MAD_J_per_m2": 0.25, "given_back_as_sides_relax_J_per_m2": {"film": 0.0, "ceramic": 0.01}, "contact_angle_degrees": null, "metal_surface_energy_J_per_m2": 0.47, "ceramic_surface_energy_mean_of_both_faces_J_per_m2": 1.71, "first_layer_above_highest_ceramic_atom_angstrom": 3.11, "first_layer_to_nearest_ceramic_atom": {"Pb–Be": {"least_angstrom": 3.38, "mean_angstrom": 3.6, "film_atoms": 7, "film_atoms_near_the_least": 6, "near_means_within_angstrom": 0.35}, "Pb–O": {"least_angstrom": 3.07, "mean_angstrom": 3.44, "film_atoms": 7, "film_atoms_near_the_least": 3, "near_means_within_angstrom": 0.35}}, "in_the_top_angstrom_of_a_cell_of_the_bare_face": "2 O and 2 Be", "area_angstrom2": 70.3, "film_principal_strains": [0.0042, -0.0586], "angle_as_laid_between_film_shortest_in_plane_bond_and_face_shortest_repeat_degrees": 10.2, "k_mesh": [3, 3, 1], "electron_barrier_with_HSE06_edges_eV": 4.7, "ceramic_HSE06_gap_on_its_mesh_eV": 9.62, "barrier_range_over_the_middle_atoms_eV": 0.49, "barrier_definition": "The bulk's HSE06 conduction edge, lined up on the electrostatic potential at the slab's middle atoms, less the slab's r²SCAN+rVV10 Fermi level. The range is the span of those atoms' line-ups. That span is between single sites of a thin, relaxed slab, and isn't the mean's error. In 173 test designs the innermost atoms alone moved the mean by at most about 0.25 eV.", "structure_relaxed_by_PET_MAD": {"cell_angstrom": [[0.0, 8.725, 0.0], [-8.06, -4.362, 0.0], [0.0, 0.0, 30.759]], "elements": ["Be", "Be", "Be", "Be", "Be", "Be", "O", "O", "O", "O", "O", "O", "Be", "Be", "Be", "Be", "Be", "Be", "O", "O", "O", "O", "O", "O", "Be", "Be", "Be", "Be", "Be", "Be", "O", "O", "O", "O", "O", "O", "Be", "Be", "Be", "Be", "Be", "Be", "O", "O", "O", "O", "O", "O", "Be", "Be", "Be", "Be", "Be", "Be", "O", "O", "O", "O", "O", "O", "Be", "Be", "Be", "Be", "Be", "Be", "O", "O", "O", "O", "O", "O", "Be", "Be", "Be", "Be", "Be", "Be", "O", "O", "O", "O", "O", "O", "Be", "Be", "Be", "Be", "Be", "Be", "O", "O", "O", "O", "O", "O", "Pb", "Pb", "Pb", "Pb", "Pb", "Pb", "Pb", "Pb", "Pb", "Pb", "Pb", "Pb", "Pb", "Pb", "Pb", "Pb", "Pb", "Pb", "Pb", "Pb", "Pb", "Pb", "Pb", "Pb", "Pb", "Pb", "Pb", "Pb"], "positions_angstrom": [[-2.687, -0.842, 5.75], [-2.687, 3.52, 5.75], [-0.0, 7.883, 5.75], [-0.0, 3.52, 5.75], [-5.374, 3.52, 5.75], [-5.374, -0.842, 5.75], [-2.688, 2.053, 5.5], [-2.688, 6.415, 5.5], [-0.001, 2.053, 5.5], [-0.001, 6.415, 5.5], [-5.374, -2.309, 5.5], [-5.374, 2.053, 5.5], [-4.031, 1.495, 6.079], [-4.031, 5.857, 6.079], [-1.344, 1.495, 6.079], [-1.344, 5.857, 6.079], [-6.717, -2.868, 6.079], [-6.717, 1.495, 6.079], [-4.031, 4.211, 6.15], [-4.031, -0.152, 6.15], [-1.344, 4.211, 6.15], [-1.344, -0.152, 6.15], [-6.718, -0.152, 6.15], [-6.718, 4.211, 6.15], [-4.03, 0.046, 7.84], [-4.03, 4.408, 7.84], [-1.344, 0.046, 7.84], [-1.344, 4.408, 7.84], [-6.717, 4.408, 7.84], [-6.717, 0.046, 7.84], [-4.03, 1.653, 7.819], [-4.03, 6.016, 7.819], [-1.344, 1.653, 7.819], [-1.344, 6.016, 7.819], [-6.717, -2.709, 7.819], [-6.717, 1.653, 7.819], [-2.687, 2.186, 8.544], [-2.687, 6.549, 8.544], [-0.0, 2.186, 8.544], [-0.0, 6.549, 8.544], [-5.373, -2.176, 8.544], [-5.373, 2.186, 8.544], [-2.687, 3.834, 8.544], [-2.687, -0.528, 8.544], [-0.0, 3.834, 8.544], [-0.0, 8.196, 8.544], [-5.373, -0.528, 8.544], [-5.373, 3.834, 8.544], [-2.688, 0.005, 10.125], [-2.688, 4.368, 10.124], [-0.001, 0.006, 10.124], [-0.0, 4.368, 10.124], [-5.374, 4.369, 10.125], [-5.374, 0.005, 10.125], [-2.688, 1.647, 10.148], [-2.687, 6.008, 10.145], [-0.0, 1.646, 10.146], [0.001, 6.009, 10.146], [-5.373, -2.717, 10.146], [-5.373, 1.647, 10.148], [-4.03, 2.226, 10.821], [-4.03, -2.138, 10.817], [-1.344, 2.224, 10.818], [-1.344, 6.587, 10.815], [-6.717, -2.138, 10.817], [-6.716, 2.226, 10.818], [-4.032, 3.834, 10.868], [-4.029, -0.533, 10.861], [-1.345, 3.832, 10.859], [-1.342, -0.531, 10.86], [-6.717, -0.533, 10.859], [-6.716, 3.834, 10.866], [-4.029, -0.696, 12.577], [-4.028, 3.666, 12.583], [-1.346, -0.696, 12.569], [-1.342, 3.669, 12.568], [-6.723, 3.668, 12.576], [-6.717, -0.694, 12.572], [-4.033, 2.026, 12.535], [-4.03, 6.381, 12.531], [-1.345, 2.024, 12.526], [-1.345, 6.384, 12.523], [-6.716, -2.342, 12.529], [-6.718, 2.026, 12.529], [-2.688, 1.332, 12.914], [-2.684, 5.693, 12.914], [-8.063, -3.027, 12.91], [-8.062, 1.332, 12.907], [-5.373, 5.699, 12.92], [-5.378, 1.33, 12.911], [-2.685, 4.221, 13.195], [-2.686, -0.138, 13.186], [-0.001, 4.224, 13.18], [-0.006, 8.589, 13.194], [-5.374, -0.139, 13.182], [-5.378, 4.223, 13.211], [-9.015, 4.458, 16.286], [-7.836, 1.358, 16.465], [-6.727, 6.946, 16.44], [-11.342, 1.986, 16.478], [-10.189, 7.611, 16.284], [-13.61, -0.503, 16.165], [-12.469, 5.096, 16.399], [-8.643, 6.395, 19.17], [-7.457, 3.295, 19.189], [-6.298, 8.896, 19.278], [-10.904, 3.909, 19.258], [-9.766, 0.784, 19.24], [-13.24, 1.401, 19.224], [-12.077, 7.031, 19.152], [-7.995, 8.552, 22.399], [-6.844, 5.436, 22.399], [-5.692, 2.32, 22.399], [-10.298, 6.059, 22.399], [-9.147, 2.943, 22.399], [-12.601, 3.566, 22.399], [-11.45, 0.45, 22.399], [-8.763, 4.813, 25.259], [-7.612, 1.697, 25.259], [-6.46, 7.306, 25.259], [-11.066, 2.32, 25.259], [-9.914, 7.929, 25.259], [-13.369, -0.173, 25.259], [-12.217, 5.436, 25.259]]}, "structure_relaxed_by_DFT": {"cell_angstrom": [[0.0, 8.725, 0.0], [-8.06, -4.362, 0.0], [0.0, 0.0, 30.759]], "elements": ["Be", "Be", "Be", "Be", "Be", "Be", "O", "O", "O", "O", "O", "O", "Be", "Be", "Be", "Be", "Be", "Be", "O", "O", "O", "O", "O", "O", "Be", "Be", "Be", "Be", "Be", "Be", "O", "O", "O", "O", "O", "O", "Be", "Be", "Be", "Be", "Be", "Be", "O", "O", "O", "O", "O", "O", "Be", "Be", "Be", "Be", "Be", "Be", "O", "O", "O", "O", "O", "O", "Be", "Be", "Be", "Be", "Be", "Be", "O", "O", "O", "O", "O", "O", "Be", "Be", "Be", "Be", "Be", "Be", "O", "O", "O", "O", "O", "O", "Be", "Be", "Be", "Be", "Be", "Be", "O", "O", "O", "O", "O", "O", "Pb", "Pb", "Pb", "Pb", "Pb", "Pb", "Pb", "Pb", "Pb", "Pb", "Pb", "Pb", "Pb", "Pb", "Pb", "Pb", "Pb", "Pb", "Pb", "Pb", "Pb", "Pb", "Pb", "Pb", "Pb", "Pb", "Pb", "Pb"], "positions_angstrom": [[-2.687, -0.842, 5.75], [-2.687, 3.52, 5.75], [-0.0, 7.883, 5.75], [-0.0, 3.52, 5.75], [-5.374, 3.52, 5.75], [-5.374, -0.842, 5.75], [-2.688, 2.053, 5.5], [-2.688, 6.415, 5.5], [-0.001, 2.053, 5.5], [-0.001, 6.415, 5.5], [-5.374, -2.309, 5.5], [-5.374, 2.053, 5.5], [-4.031, 1.495, 6.079], [-4.031, 5.857, 6.079], [-1.344, 1.495, 6.079], [-1.344, 5.857, 6.079], [-6.717, -2.868, 6.079], [-6.717, 1.495, 6.079], [-4.031, 4.211, 6.15], [-4.031, -0.152, 6.15], [-1.344, 4.211, 6.15], [-1.344, -0.152, 6.15], [-6.718, -0.152, 6.15], [-6.718, 4.211, 6.15], [-4.03, 0.046, 7.84], [-4.03, 4.408, 7.84], [-1.344, 0.046, 7.84], [-1.344, 4.408, 7.84], [-6.717, 4.408, 7.84], [-6.717, 0.046, 7.84], [-4.03, 1.653, 7.819], [-4.03, 6.016, 7.819], [-1.344, 1.653, 7.819], [-1.344, 6.016, 7.819], [-6.717, -2.709, 7.819], [-6.717, 1.653, 7.819], [-2.687, 2.186, 8.544], [-2.687, 6.549, 8.544], [-0.0, 2.186, 8.544], [-0.0, 6.549, 8.544], [-5.373, -2.176, 8.544], [-5.373, 2.186, 8.544], [-2.687, 3.834, 8.544], [-2.687, -0.528, 8.544], [-0.0, 3.834, 8.544], [-0.0, 8.196, 8.544], [-5.373, -0.528, 8.544], [-5.373, 3.834, 8.544], [-2.687, 0.006, 10.139], [-2.688, 4.37, 10.138], [-0.0, 0.006, 10.138], [0.0, 4.37, 10.138], [-5.374, 4.369, 10.138], [-5.373, 0.006, 10.138], [-2.688, 1.65, 10.139], [-2.686, 6.012, 10.139], [-0.0, 1.65, 10.139], [-0.0, 6.013, 10.14], [-5.373, -2.713, 10.139], [-5.374, 1.651, 10.14], [-4.031, 2.221, 10.834], [-4.029, -2.141, 10.833], [-1.344, 2.221, 10.831], [-1.344, 6.582, 10.836], [-6.716, -2.14, 10.83], [-6.717, 2.221, 10.835], [-4.031, 3.832, 10.848], [-4.03, -0.532, 10.846], [-1.344, 3.831, 10.844], [-1.343, -0.532, 10.847], [-6.716, -0.532, 10.844], [-6.717, 3.832, 10.85], [-4.03, -0.681, 12.586], [-4.028, 3.681, 12.582], [-1.346, -0.682, 12.583], [-1.342, 3.684, 12.574], [-6.719, 3.68, 12.584], [-6.717, -0.679, 12.58], [-4.031, 2.038, 12.527], [-4.03, 6.398, 12.526], [-1.344, 2.037, 12.523], [-1.344, 6.4, 12.529], [-6.716, -2.327, 12.522], [-6.717, 2.038, 12.528], [-2.687, 1.358, 12.954], [-2.686, 5.722, 12.965], [-8.06, -3.001, 12.945], [-8.061, 1.359, 12.961], [-5.373, 5.724, 12.949], [-5.375, 1.357, 12.954], [-2.685, 4.24, 13.159], [-2.687, -0.12, 13.16], [-0.001, 4.24, 13.151], [-0.002, 8.607, 13.161], [-5.374, -0.121, 13.157], [-5.374, 4.242, 13.167], [-8.8, 4.56, 16.25], [-7.655, 1.457, 16.319], [-6.535, 7.06, 16.283], [-11.142, 2.102, 16.309], [-10.003, 7.689, 16.237], [-13.432, -0.413, 16.221], [-12.272, 5.205, 16.293], [-8.533, 6.472, 19.069], [-7.375, 3.363, 19.11], [-6.241, 8.977, 19.124], [-10.829, 3.985, 19.122], [-9.71, 0.856, 19.094], [-13.162, 1.485, 19.085], [-11.978, 7.095, 19.084], [-8.13, 8.464, 22.126], [-6.978, 5.348, 22.126], [-5.827, 2.232, 22.126], [-10.433, 5.971, 22.126], [-9.281, 2.855, 22.126], [-12.736, 3.478, 22.126], [-11.584, 0.362, 22.126], [-8.898, 4.725, 24.987], [-7.746, 1.608, 24.987], [-6.595, 7.217, 24.987], [-11.2, 2.232, 24.987], [-10.049, 7.841, 24.987], [-13.503, -0.261, 24.987], [-12.352, 5.348, 24.987]]}, "notes_on_the_results": {"why_null": "Values of contact_angle_degrees that aren't known to be sound are left out."}, "run_times": ["search of a film's placings with PET-MAD (124 atoms): 53 s on 16 vCPUs (AMD EPYC).", "r²SCAN+rVV10 relaxation of a slab, 5 runs (28 to 124 atoms): 41 to 228 s each on 16 vCPUs (AMD EPYC, Intel Xeon).", "r²SCAN+rVV10 relaxation of a joined cell (124 atoms): 139 s on 16 vCPUs (AMD EPYC).", "r²SCAN+rVV10 relaxation of a bare slab, 2 runs (96 atoms): 57 to 72 s each on 16 vCPUs (AMD EPYC).", "r²SCAN+rVV10 relaxation of a bare film in the DFT code, 2 runs (28 atoms): 46 to 57 s each on 16 vCPUs (AMD EPYC).", "r²SCAN+rVV10 single point of a crystal (4 atoms): 3 s on 16 vCPUs (AMD EPYC).", "HSE06 single point of a crystal (4 atoms): 8 s on 16 vCPUs (AMD EPYC).", "r²SCAN+rVV10 single point of a joined cell (124 atoms): 33 s on 16 vCPUs (AMD EPYC)."]}